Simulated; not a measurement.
{"material": "amorphous La₀.₉Si₀.₁O₁.₅₅ on GaAs", "family": "amorphous insulators on silicon, germanium and other cubic channels", "design": {"channel": "GaAs", "host": "La", "guest": "Si", "share": 0.1, "nitrogen": 0}, "what": "one periodic stack of amorphous La₀.₉Si₀.₁O₁.₅₅ and GaAs(001), with two interfaces", "formula": "Ga48La42As40O85Si5", "method": "A stack is periodic, with two abrupt interfaces on GaAs(001), and has no native oxide, interlayer, hydrogen or fixed charge. Both of the channel's faces end in Ga. The insulator has just enough extra anions to take the electrons of the faces' cut bonds. The insulator was melted and quenched between the faces by the learned potential PET-MAD, with every mass set to 25 u, under restraints that keep the channel whole, its back bonds free of anions, the anions apart and the film unpolarised. Then r²SCAN relaxed it for up to about eight steps at one k-point, with the channel's inner planes held, and lined up the two sides by the potentials at their atoms. The insulator's edges are medians over 6 cells of the glass alone, which PET-MAD quenched and r²SCAN relaxed. They are from PBE0 with 1/ε∞ of exact exchange, in one snapshot of PET-MAD's zero-point and 300 K vibrations. The channel's edges are HSE06's at r²SCAN's lattice, with the valence edge raised as spin–orbit coupling raises r²SCAN's. The code is our DFT code, but for the channel's lattice and spin–orbit shift and the glass's ε∞, which are VASP's.", "check_against_measurements": {"summary": "This method failed its check, against internal photoemission from one group on 12 channels and photoemission from seven groups on silicon. Between channels, a change in the insulator's conduction edge over the channel's valence edge was 0.68 eV off (root mean square), where 0.5 was allowed and predicting no change gives 0.70. A change of insulator was 0.69 eV off for electrons, against 0.64, and 0.87 for holes, against 0.92. Without silica, both were about twice as far off as predicting no change. Against internal photoemission, the conduction edges of insulators other than silica lay 0.5 eV too low on silicon, on average, and 0.5 eV too high on germanium. Barriers for holes were 0.7 eV too high on average, and Al₂O₃'s and HfO₂'s on silicon 0.9 to 2.3 eV too high. Nine of the alloy channels weren't compared, SiGe among them. The channel's gap, which the barrier for electrons subtracts, is unchecked, as are the density, the permittivity and the bonds.", "properties": {}}, "caveats": ["The potential feels no long-range field, and it sets where the ions near the interface end up, and so the interface's dipole. Melting eight pairs again in r²SCAN moved their mean barriers by up to 0.7 eV, and the standard errors leave that out.", "A stack has a gap if r²SCAN gives it over 0.3 eV at its one k-point. The others are averaged in, and the mean is unsound if they are the majority.", "By our own rule, a cell is partly crystallised if its cations' strongest Bragg peak is over half a perfect crystal's. Glassy ones have 0.15 to 0.4 of it, and some lie between.", "The hybrid's gaps of these glasses can miss those of real films by about 2 eV either way. Silica's is 9.9 eV against a measured 8.9 (Afanas'ev and Stesmans, 2000)."], "against_photoemission": "This very pair wasn't compared. In the check's AlLaO₃ on GaAs, the insulator's conduction edge over the channel's valence edge is 0.48 eV above one group's measured value, and the barrier for holes is 0.13 eV below what follows from that group's gap of the insulator. This design may miss by another amount.", "this_stack": {"electron_barrier_ev": 2.3, "hole_barrier_ev": 1.908, "r2scan_gap_at_one_k_point_ev": 1.785}, "mean_of_all_stacks": {"electron_barrier_ev": 2.08, "hole_barrier_ev": 2.129, "percent_with_a_gap": 100.0}, "partly_crystallised": false, "strongest_bragg_peak_of_the_cations": 0.311, "mean_atom_of_the_channel_faces": {"bonds_to_insulator_anions": 1.875, "bonds_to_insulator_cations": 0.0, "bonds_along_the_face": 0.0, "share_with_under_four_bonds": 0.125}, "largest_force_left_ev_angstrom": 0.071, "quench_ps": 13.8, "structure_from_learned_potential": {"lattice_angstrom": [[11.336, 0.0, 0.0], [0.0, 11.336, 0.0], [0.0, 0.0, 33.5]], "sites_fractional": [["Ga", 0.9828, 0.989, 0.4169], ["Ga", 0.2106, 0.2227, 0.4242], ["Ga", 0.0156, 0.505, 0.428], ["Ga", 0.2267, 0.7116, 0.4237], ["Ga", 0.521, 0.0112, 0.4247], ["Ga", 0.7428, 0.2114, 0.4265], ["Ga", 0.5461, 0.5409, 0.4256], ["Ga", 0.7698, 0.7661, 0.4236], ["As", 0.125, 0.3753, 0.3825], ["As", 0.37, 0.1201, 0.3832], ["As", 0.1289, 0.8673, 0.3818], ["As", 0.3833, 0.6227, 0.3827], ["As", 0.6362, 0.3752, 0.3879], ["As", 0.8695, 0.1221, 0.3771], ["As", 0.6296, 0.8765, 0.3814], ["As", 0.8832, 0.6238, 0.384], ["Ga", 0.0009, 0.2527, 0.3384], ["Ga", 0.2516, 0.9978, 0.3382], ["Ga", 0.9988, 0.7468, 0.3387], ["Ga", 0.2543, 0.4983, 0.3393], ["Ga", 0.5002, 0.2529, 0.3415], ["Ga", 0.7458, 0.9978, 0.3365], ["Ga", 0.5002, 0.7522, 0.3389], ["Ga", 0.7537, 0.5009, 0.3407], ["As", 0.125, 0.125, 0.2961], ["As", 0.375, 0.375, 0.2961], ["As", 0.125, 0.625, 0.2961], ["As", 0.375, 0.875, 0.2961], ["As", 0.625, 0.125, 0.2961], ["As", 0.875, 0.375, 0.2961], ["As", 0.625, 0.625, 0.2961], ["As", 0.875, 0.875, 0.2961], ["Ga", 0.0, 0.0, 0.2538], ["Ga", 0.25, 0.25, 0.2538], ["Ga", 0.0, 0.5, 0.2538], ["Ga", 0.25, 0.75, 0.2538], ["Ga", 0.5, 0.0, 0.2538], ["Ga", 0.75, 0.25, 0.2538], ["Ga", 0.5, 0.5, 0.2538], ["Ga", 0.75, 0.75, 0.2538], ["As", 0.125, 0.375, 0.2115], ["As", 0.375, 0.125, 0.2115], ["As", 0.125, 0.875, 0.2115], ["As", 0.375, 0.625, 0.2115], ["As", 0.625, 0.375, 0.2115], ["As", 0.875, 0.125, 0.2115], ["As", 0.625, 0.875, 0.2115], ["As", 0.875, 0.625, 0.2115], ["Ga", 0.0, 0.25, 0.1692], ["Ga", 0.25, 0.0, 0.1692], ["Ga", 0.0, 0.75, 0.1692], ["Ga", 0.25, 0.5, 0.1692], ["Ga", 0.5, 0.25, 0.1692], ["Ga", 0.75, 0.0, 0.1692], ["Ga", 0.5, 0.75, 0.1692], ["Ga", 0.75, 0.5, 0.1692], ["As", 0.125, 0.125, 0.1269], ["As", 0.375, 0.375, 0.1269], ["As", 0.125, 0.625, 0.1269], ["As", 0.375, 0.875, 0.1269], ["As", 0.625, 0.125, 0.1269], ["As", 0.875, 0.375, 0.1269], ["As", 0.625, 0.625, 0.1269], ["As", 0.875, 0.875, 0.1269], ["Ga", 0.0031, 0.9941, 0.0849], ["Ga", 0.2487, 0.2525, 0.0851], ["Ga", 0.9946, 0.5057, 0.0842], ["Ga", 0.2465, 0.7568, 0.0867], ["Ga", 0.4948, 0.007, 0.0839], ["Ga", 0.7441, 0.2525, 0.0841], ["Ga", 0.508, 0.495, 0.085], ["Ga", 0.7566, 0.7442, 0.0822], ["As", 0.1225, 0.3807, 0.0453], ["As", 0.3745, 0.14, 0.0391], ["As", 0.1347, 0.8814, 0.0412], ["As", 0.3752, 0.6261, 0.0489], ["As", 0.6259, 0.3759, 0.0358], ["As", 0.8725, 0.1207, 0.0445], ["As", 0.6221, 0.8757, 0.041], ["As", 0.8855, 0.6259, 0.0335], ["Ga", 0.0017, 0.2488, 0.0062], ["Ga", 0.2298, 0.0383, 0.9984], ["Ga", 0.0506, 0.7355, 0.9951], ["Ga", 0.2473, 0.5122, 0.0065], ["Ga", 0.4557, 0.2943, 0.9936], ["Ga", 0.7334, 0.0176, 0.0026], ["Ga", 0.4819, 0.7531, 0.0058], ["Ga", 0.7864, 0.4655, 0.9932], ["O", 0.0971, 0.1765, 0.573], ["O", 0.5879, 0.5544, 0.841], ["O", 0.1097, 0.5606, 0.589], ["O", 0.7315, 0.4735, 0.9408], ["La", 0.5838, 0.6346, 0.9082], ["O", 0.6036, 0.2899, 0.5277], ["O", 0.4138, 0.2751, 0.8592], ["O", 0.9704, 0.3631, 0.6364], ["O", 0.3513, 0.8689, 0.611], ["O", 0.5122, 0.7988, 0.8722], ["O", 0.7931, 0.7997, 0.7229], ["La", 0.3844, 0.389, 0.6675], ["La", 0.7013, 0.5509, 0.7147], ["O", 0.7514, 0.7375, 0.8793], ["La", 0.1754, 0.9975, 0.7029], ["O", 0.6097, 0.6665, 0.5525], ["La", 0.91, 0.5466, 0.5871], ["La", 0.146, 0.732, 0.6309], ["O", 0.2101, 0.2856, 0.6548], ["La", 0.772, 0.6253, 0.8172], ["O", 0.7669, 0.2553, 0.6412], ["La", 0.2527, 0.7314, 0.9138], ["O", 0.7768, 0.4973, 0.6391], ["O", 0.3999, 0.3656, 0.5907], ["La", 0.7055, 0.2514, 0.929], ["O", 0.2726, 0.9912, 0.9479], ["O", 0.8693, 0.5716, 0.7584], ["O", 0.7124, 0.8416, 0.5144], ["O", 0.6516, 0.661, 0.4466], ["O", 0.8247, 0.626, 0.5225], ["O", 0.7316, 0.1638, 0.8636], ["O", 0.8866, 0.8809, 0.4477], ["O", 0.4787, 0.5169, 0.4751], ["O", 0.0356, 0.9111, 0.7486], ["O", 0.5802, 0.7907, 0.6491], ["O", 0.5763, 0.4223, 0.6848], ["O", 0.4078, 0.5596, 0.756], ["La", 0.3219, 0.3894, 0.9053], ["La", 0.073, 0.333, 0.7036], ["Si", 0.8742, 0.1365, 0.8651], ["O", 0.2832, 0.4351, 0.8038], ["La", 0.2563, 0.9876, 0.4646], ["O", 0.1747, 0.5961, 0.7578], ["O", 0.4888, 0.2305, 0.759], ["La", 0.0046, 0.7103, 0.7327], ["O", 0.1678, 0.6261, 0.9768], ["O", 0.2151, 0.1286, 0.8767], ["O", 0.5812, 0.079, 0.5811], ["O", 0.0979, 0.9695, 0.6328], ["La", 0.4004, 0.0895, 0.8936], ["La", 0.1795, 0.3595, 0.591], ["O", 0.0649, 0.613, 0.8968], ["O", 0.3373, 0.6081, 0.6541], ["O", 0.8737, 0.0618, 0.5396], ["O", 0.4663, 0.9523, 0.4737], ["La", 0.3796, 0.7439, 0.7118], ["La", 0.1726, 0.2364, 0.8176], ["La", 0.7678, 0.4281, 0.497], ["La", 0.8592, 0.3402, 0.7874], ["La", 0.4321, 0.6944, 0.8189], ["La", 0.9678, 0.4308, 0.9085], ["La", 0.9982, 0.2126, 0.5087], ["O", 0.6293, 0.9612, 0.7353], ["O", 0.0217, 0.8281, 0.9517], ["O", 0.7118, 0.8369, 0.7969], ["La", 0.081, 0.0423, 0.9189], ["O", 0.2255, 0.429, 0.526], ["O", 0.8443, 0.3778, 0.703], ["O", 0.9931, 0.7316, 0.8173], ["O", 0.1844, 0.7911, 0.696], ["O", 0.3803, 0.9592, 0.7009], ["La", 0.5899, 0.2741, 0.5988], ["O", 0.9552, 0.1804, 0.8283], ["O", 0.1066, 0.1458, 0.9813], ["O", 0.0551, 0.3521, 0.7744], ["O", 0.8179, 0.7655, 0.5798], ["O", 0.8901, 0.9946, 0.8735], ["La", 0.458, 0.6823, 0.604], ["La", 0.4989, 0.9875, 0.6435], ["La", 0.6659, 0.9297, 0.8573], ["O", 0.1153, 0.9968, 0.5117], ["O", 0.8214, 0.9968, 0.6609], ["O", 0.9167, 0.2097, 0.9055], ["La", 0.4923, 0.7399, 0.4926], ["O", 0.7029, 0.0648, 0.9535], ["La", 0.404, 0.3555, 0.5093], ["O", 0.3461, 0.8349, 0.7765], ["O", 0.4934, 0.2483, 0.9416], ["O", 0.8854, 0.3768, 0.5484], ["O", 0.1003, 0.8033, 0.5621], ["La", 0.8666, 0.0208, 0.731], ["O", 0.122, 0.6123, 0.4496], ["O", 0.7821, 0.1778, 0.7565], ["O", 0.9632, 0.6932, 0.6603], ["O", 0.3641, 0.6816, 0.5432], ["O", 0.3444, 0.4091, 0.978], ["O", 0.1359, 0.381, 0.8745], ["La", 0.7883, 0.8077, 0.6482], ["Si", 0.6737, 0.8319, 0.7495], ["La", 0.1017, 0.5539, 0.8275], ["O", 0.4941, 0.0241, 0.8376], ["La", 0.6368, 0.2428, 0.7124], ["O", 0.6212, 0.1199, 0.446], ["La", 0.4367, 0.0329, 0.7696], ["O", 0.6715, 0.4236, 0.7677], ["O", 0.5844, 0.7207, 0.7457], ["La", 0.1847, 0.6284, 0.5214], ["Si", 0.7352, 0.725, 0.5418], ["O", 0.8894, 0.4748, 0.8469], ["O", 0.2832, 0.7782, 0.4708], ["O", 0.2449, 0.7034, 0.8413], ["O", 0.0867, 0.1095, 0.4401], ["La", 0.6707, 0.0822, 0.5165], ["La", 0.1594, 0.8781, 0.8097], ["O", 0.3825, 0.5725, 0.8954], ["La", 0.2024, 0.9831, 0.5761], ["O", 0.4593, 0.741, 0.9544], ["La", 0.5014, 0.3794, 0.8053], ["O", 0.9505, 0.4186, 0.4674], ["O", 0.0109, 0.1383, 0.695], ["Si", 0.2789, 0.4971, 0.7593], ["O", 0.8068, 0.2234, 0.4774], ["O", 0.2856, 0.2106, 0.4731], ["O", 0.1377, 0.8826, 0.8788], ["O", 0.5041, 0.1913, 0.6585], ["La", 0.9504, 0.7815, 0.888], ["O", 0.2631, 0.4, 0.7248], ["La", 0.948, 0.1237, 0.6258], ["O", 0.8958, 0.3435, 0.9767], ["La", 0.9417, 0.881, 0.5204], ["Si", 0.8359, 0.3745, 0.6545], ["O", 0.2294, 0.0726, 0.7763]]}, "structure_after_r2scan": {"lattice_angstrom": [[11.336, 0.0, 0.0], [0.0, 11.336, 0.0], [0.0, 0.0, 33.5]], "sites_fractional": [["Ga", 0.9825, 0.9883, 0.4155], ["Ga", 0.2091, 0.222, 0.4229], ["Ga", 0.0096, 0.504, 0.4261], ["Ga", 0.2229, 0.7105, 0.4224], ["Ga", 0.5172, 0.0113, 0.4238], ["Ga", 0.741, 0.209, 0.4259], ["Ga", 0.5469, 0.541, 0.4236], ["Ga", 0.7676, 0.7684, 0.423], ["As", 0.1241, 0.3754, 0.3815], ["As", 0.3686, 0.1205, 0.3821], ["As", 0.1276, 0.8658, 0.3803], ["As", 0.3815, 0.6218, 0.382], ["As", 0.6373, 0.3746, 0.3868], ["As", 0.8682, 0.1223, 0.3763], ["As", 0.6271, 0.8774, 0.3806], ["As", 0.8798, 0.6257, 0.3826], ["Ga", 0.0006, 0.2519, 0.3384], ["Ga", 0.2506, 0.9971, 0.3381], ["Ga", 0.9979, 0.7462, 0.3381], ["Ga", 0.2539, 0.4977, 0.3392], ["Ga", 0.5005, 0.253, 0.3416], ["Ga", 0.7452, 0.9974, 0.3363], ["Ga", 0.4989, 0.7514, 0.3389], ["Ga", 0.7529, 0.5006, 0.3403], ["As", 0.125, 0.125, 0.2961], ["As", 0.375, 0.375, 0.2961], ["As", 0.125, 0.625, 0.2961], ["As", 0.375, 0.875, 0.2961], ["As", 0.625, 0.125, 0.2961], ["As", 0.875, 0.375, 0.2961], ["As", 0.625, 0.625, 0.2961], ["As", 0.875, 0.875, 0.2961], ["Ga", 0.0, 0.0, 0.2538], ["Ga", 0.25, 0.25, 0.2538], ["Ga", 0.0, 0.5, 0.2538], ["Ga", 0.25, 0.75, 0.2538], ["Ga", 0.5, 0.0, 0.2538], ["Ga", 0.75, 0.25, 0.2538], ["Ga", 0.5, 0.5, 0.2538], ["Ga", 0.75, 0.75, 0.2538], ["As", 0.125, 0.375, 0.2115], ["As", 0.375, 0.125, 0.2115], ["As", 0.125, 0.875, 0.2115], ["As", 0.375, 0.625, 0.2115], ["As", 0.625, 0.375, 0.2115], ["As", 0.875, 0.125, 0.2115], ["As", 0.625, 0.875, 0.2115], ["As", 0.875, 0.625, 0.2115], ["Ga", 0.0, 0.25, 0.1692], ["Ga", 0.25, 0.0, 0.1692], ["Ga", 0.0, 0.75, 0.1692], ["Ga", 0.25, 0.5, 0.1692], ["Ga", 0.5, 0.25, 0.1692], ["Ga", 0.75, 0.0, 0.1692], ["Ga", 0.5, 0.75, 0.1692], ["Ga", 0.75, 0.5, 0.1692], ["As", 0.125, 0.125, 0.1269], ["As", 0.375, 0.375, 0.1269], ["As", 0.125, 0.625, 0.1269], ["As", 0.375, 0.875, 0.1269], ["As", 0.625, 0.125, 0.1269], ["As", 0.875, 0.375, 0.1269], ["As", 0.625, 0.625, 0.1269], ["As", 0.875, 0.875, 0.1269], ["Ga", 0.0028, 0.9942, 0.0848], ["Ga", 0.2484, 0.2525, 0.085], ["Ga", 0.9939, 0.5063, 0.0838], ["Ga", 0.2465, 0.7567, 0.0865], ["Ga", 0.4949, 0.0064, 0.0838], ["Ga", 0.7428, 0.2529, 0.0838], ["Ga", 0.5077, 0.4954, 0.0849], ["Ga", 0.7563, 0.7439, 0.0819], ["As", 0.1212, 0.3799, 0.0454], ["As", 0.3732, 0.1382, 0.0396], ["As", 0.1342, 0.8812, 0.0412], ["As", 0.3734, 0.6245, 0.0489], ["As", 0.6227, 0.3747, 0.0362], ["As", 0.8713, 0.1205, 0.0451], ["As", 0.6201, 0.8735, 0.0411], ["As", 0.8847, 0.627, 0.0333], ["Ga", 0.9985, 0.2486, 0.0062], ["Ga", 0.2282, 0.0381, 0.9981], ["Ga", 0.0514, 0.7369, 0.994], ["Ga", 0.2452, 0.5119, 0.0061], ["Ga", 0.4506, 0.2925, 0.9939], ["Ga", 0.7312, 0.0172, 0.0037], ["Ga", 0.4777, 0.7531, 0.0054], ["Ga", 0.7829, 0.4654, 0.9938], ["O", 0.0888, 0.1766, 0.5714], ["O", 0.5801, 0.5569, 0.8387], ["O", 0.0985, 0.5598, 0.5864], ["O", 0.7263, 0.4747, 0.9418], ["La", 0.5763, 0.6326, 0.9065], ["O", 0.5959, 0.2913, 0.5269], ["O", 0.4229, 0.2821, 0.8609], ["O", 0.9584, 0.3625, 0.6335], ["O", 0.3447, 0.8681, 0.6081], ["O", 0.5013, 0.797, 0.8718], ["O", 0.7802, 0.7951, 0.7211], ["La", 0.3711, 0.3886, 0.6678], ["La", 0.6914, 0.5477, 0.7135], ["O", 0.7437, 0.7398, 0.8787], ["La", 0.1618, 0.9933, 0.7003], ["O", 0.6016, 0.6692, 0.5509], ["La", 0.8996, 0.5452, 0.585], ["La", 0.1346, 0.7295, 0.6293], ["O", 0.1992, 0.2839, 0.6535], ["La", 0.7669, 0.6297, 0.8161], ["O", 0.7559, 0.2511, 0.6386], ["La", 0.2495, 0.7328, 0.9121], ["O", 0.7613, 0.4918, 0.6342], ["O", 0.3885, 0.3681, 0.5884], ["La", 0.6978, 0.2529, 0.9298], ["O", 0.2722, 0.9913, 0.9479], ["O", 0.8592, 0.5664, 0.7575], ["O", 0.7062, 0.8395, 0.5107], ["O", 0.6489, 0.6627, 0.4436], ["O", 0.8144, 0.6224, 0.5201], ["O", 0.7254, 0.1673, 0.8647], ["O", 0.8855, 0.8805, 0.4455], ["O", 0.4852, 0.5139, 0.4735], ["O", 0.0212, 0.9079, 0.7463], ["O", 0.566, 0.7822, 0.6492], ["O", 0.5656, 0.4222, 0.6819], ["O", 0.3933, 0.5596, 0.7537], ["La", 0.312, 0.3841, 0.9048], ["La", 0.0566, 0.3274, 0.7018], ["Si", 0.8671, 0.1366, 0.8674], ["O", 0.2701, 0.4307, 0.8017], ["La", 0.2533, 0.9881, 0.4648], ["O", 0.1599, 0.5977, 0.7585], ["O", 0.4715, 0.232, 0.7563], ["La", 0.9927, 0.706, 0.7307], ["O", 0.1658, 0.6262, 0.977], ["O", 0.216, 0.1468, 0.8805], ["O", 0.5657, 0.0799, 0.5784], ["O", 0.0857, 0.9642, 0.6299], ["La", 0.3994, 0.0912, 0.8933], ["La", 0.1684, 0.36, 0.5902], ["O", 0.0567, 0.6158, 0.8974], ["O", 0.3239, 0.6065, 0.6514], ["O", 0.8644, 0.0607, 0.542], ["O", 0.4626, 0.9513, 0.4722], ["La", 0.3719, 0.7434, 0.7091], ["La", 0.1568, 0.234, 0.8169], ["La", 0.7567, 0.4243, 0.4959], ["La", 0.8465, 0.3353, 0.7882], ["La", 0.4257, 0.6962, 0.8167], ["La", 0.9582, 0.4338, 0.9085], ["La", 0.9943, 0.2169, 0.5081], ["O", 0.6135, 0.9561, 0.7316], ["O", 0.0249, 0.832, 0.9514], ["O", 0.6983, 0.8405, 0.7949], ["La", 0.081, 0.0453, 0.9186], ["O", 0.2092, 0.4241, 0.5231], ["O", 0.8308, 0.3774, 0.6997], ["O", 0.9781, 0.7305, 0.8178], ["O", 0.1731, 0.7871, 0.6943], ["O", 0.3666, 0.9597, 0.6981], ["La", 0.576, 0.2745, 0.5984], ["O", 0.9482, 0.1775, 0.83], ["O", 0.1046, 0.1448, 0.9824], ["O", 0.0403, 0.34, 0.7721], ["O", 0.8099, 0.7657, 0.5772], ["O", 0.8801, 0.9946, 0.8759], ["La", 0.4469, 0.6796, 0.6019], ["La", 0.4929, 0.9857, 0.6427], ["La", 0.6561, 0.929, 0.8563], ["O", 0.1074, 0.9992, 0.5095], ["O", 0.8042, 0.9909, 0.6567], ["O", 0.9119, 0.2094, 0.9073], ["La", 0.487, 0.7368, 0.491], ["O", 0.6958, 0.0676, 0.9559], ["La", 0.3951, 0.3611, 0.5092], ["O", 0.3378, 0.8343, 0.7738], ["O", 0.4895, 0.2439, 0.9432], ["O", 0.8834, 0.3744, 0.5451], ["O", 0.0924, 0.8016, 0.559], ["La", 0.8528, 0.017, 0.7272], ["O", 0.1161, 0.6117, 0.447], ["O", 0.7734, 0.1739, 0.7549], ["O", 0.9501, 0.6867, 0.6583], ["O", 0.3572, 0.669, 0.5394], ["O", 0.3388, 0.4051, 0.9783], ["O", 0.1252, 0.3848, 0.8737], ["La", 0.775, 0.8004, 0.6462], ["Si", 0.6607, 0.8297, 0.7476], ["La", 0.0923, 0.5546, 0.8281], ["O", 0.4857, 0.0226, 0.8358], ["La", 0.6266, 0.2441, 0.7116], ["O", 0.6169, 0.1207, 0.4439], ["La", 0.4245, 0.0332, 0.7677], ["O", 0.6591, 0.413, 0.7644], ["O", 0.5735, 0.7161, 0.7452], ["La", 0.174, 0.6263, 0.5196], ["Si", 0.728, 0.7244, 0.5391], ["O", 0.8797, 0.4748, 0.8468], ["O", 0.2788, 0.7777, 0.4687], ["O", 0.2377, 0.7028, 0.8404], ["O", 0.086, 0.1097, 0.4369], ["La", 0.6615, 0.0824, 0.5167], ["La", 0.1507, 0.8741, 0.8068], ["O", 0.3735, 0.569, 0.896], ["La", 0.1943, 0.9832, 0.5749], ["O", 0.4549, 0.7398, 0.9544], ["La", 0.4899, 0.3791, 0.8037], ["O", 0.938, 0.4151, 0.4628], ["O", 0.9973, 0.1322, 0.6916], ["Si", 0.264, 0.4981, 0.7581], ["O", 0.8025, 0.2186, 0.4766], ["O", 0.2833, 0.2113, 0.4718], ["O", 0.1321, 0.8901, 0.8762], ["O", 0.4933, 0.1888, 0.6568], ["La", 0.9436, 0.7859, 0.8879], ["O", 0.2426, 0.4057, 0.7224], ["La", 0.9323, 0.1191, 0.6217], ["O", 0.8926, 0.3456, 0.9779], ["La", 0.9346, 0.8842, 0.5201], ["Si", 0.8235, 0.3722, 0.6512], ["O", 0.2187, 0.0684, 0.7778]]}, "definitions": "The barrier for holes is the channel's valence edge less the insulator's, and that for electrons is the insulator's conduction edge less the channel's. By our own rule, the glass's valence edge passes over one filled level for every 20 anions, which in oxides usually puts it 0.2 to 0.7 eV under the highest, and with nitrogen can put it further. Its conduction edge passes over up to as many empty levels that are spread over fewer than ten atoms.", "run_times": ["r²SCAN and HSE06 on the channel's crystal in our DFT code (8 atoms): 46 s on 16 vCPUs (Intel Xeon).", "melt, quench and vibrations of the glass with PET-MAD, 6 runs (97 atoms): 786 to 857 s each on 4 vCPUs (Intel Xeon).", "r²SCAN relaxation of the glass in our DFT code, 6 runs (97 atoms): 129 to 767 s each on 16 vCPUs (AMD EPYC, Intel Xeon).", "levels of the glass in our DFT code, once with HSE06 and twice with dielectric-dependent PBE0, 6 runs (97 atoms): 252 to 488 s each on 16 vCPUs (AMD EPYC, Intel Xeon).", "melt and quench of the insulator on the channel with PET-MAD, 10 runs (220 atoms): 1,036 to 1,481 s each on 16 vCPUs (AMD EPYC).", "r²SCAN relaxation of the stack in our DFT code, 10 runs (220 atoms): 282 to 571 s each on 16 vCPUs (AMD EPYC, Intel Xeon)."]}